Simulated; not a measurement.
{"formula": "PdPt2In2", "space_group": "C2/c", "property": "plasma frequency and Fermi velocity", "method": {"name": "r²SCAN", "program": "The DFT code and BoltzTraP2 26.3.1", "known_error": "In our tests on 28 metals, its plasma frequencies missed the measured ones by 13% in the median and were mostly too high, most of all in the magnets Fe and FeSn, at 1.7 and 2.6 times the measured."}, "notes": ["BoltzTraP2 interpolated the bands from 947 irreducible k-points. The sums over the Fermi surface are at 300 K, without spin–orbit coupling. The plasma frequency is Drude's, unscreened. All electrons are taken to have one mean free path λ, which isn't calculated. Correlations that make electrons heavier are left out."], "values": {"plasma_frequency_eV": 4.91, "rms_fermi_velocity_1e5_m_per_s": 6.96, "resistivity_times_mean_free_path_1e-16_ohm_m2": 14.9, "lowest_plasma_frequency_eV": 4.06, "highest_plasma_frequency_eV": 5.73, "resistivity_times_mean_free_path_along_best_axis_1e-16_ohm_m2": 11.5, "resistivity_times_mean_free_path_along_worst_axis_1e-16_ohm_m2": 21.1}, "structure": {"cell": {"a": 9.726, "b": 5.159, "c": 7.528, "beta": 114.63}, "sites": [["Pd", "4e", 0, 0.1768, 0.25], ["Pt", "8f", 0.113, 0.3606, 0.9671], ["In", "8f", 0.1768, 0.1472, 0.6445]], "relaxed_in": "r²SCAN", "starting_structure": "a calculated one from the Alexandria database"}, "ground_state": {"method": "r²SCAN", "program": "dft", "energy_above_hull_meV_per_atom": 96, "magnetic_order": "none"}, "notes_on_the_results": {"notes": ["The plasma frequency is 5.73 eV normal to the ab plane, 4.78 along b and 4.06 along a, with a root mean square of 4.91. On their own k-mesh, these sums have 0.33 states per eV and atom at the Fermi level.", "The resistivity times λ is 11.5 × 10⁻¹⁶ Ω m² at 3° from the normal to the ab plane, 15.1 along b and 21.1 at 3° from a, with a harmonic mean of 14.9."]}, "run_times": {"this_property": ["r²SCAN single point with band energies, 5 runs (10 atoms, 240 k-points): from 11 s (bands at 371 k-points) to 21 s (bands at 320 k-points) on 16 vCPUs, summing to 77 s.", "BoltzTraP2, band interpolation and Boltzmann transport, 3 runs (10 atoms, 5 bands): from 7 s (128 irreducible k-points) to 11 s (947 irreducible k-points) on 4 vCPUs (AMD EPYC), summing to 27 s.", "Together these used 22 vCPU-minutes."]}}